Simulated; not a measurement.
{"formula": "Sr2TeS", "space_group": "P4/mmm", "property": "effective masses", "method": {"name": "r²SCAN+rVV10 without spin–orbit coupling or phonons, as the bare bands' conductivity masses, averaged over each edge's carriers at 300 K", "program": "The DFT code and BoltzTraP2 26.3.1", "known_error": "In our tests against HSE06 with spin–orbit coupling, r²SCAN's mean masses were 8% off for the electrons of 12 semiconductors and 13% off for the holes of nine, which were mostly too light."}, "notes": ["A carrier's mass is the harmonic mean over directions.", "The distance to the next band is the least at one k-point, among the states within 0.1 eV of the edge.", "Spin–orbit coupling on its heavy atoms can change the masses markedly.", "Spin–orbit coupling splits a degenerate valence top, and can make the holes' density-of-states mass lighter.", "The remaining notes are on the crystal's structure and ground state.", "The gap in r²SCAN+rVV10 is typically 20 to 30% too narrow, by our tests.", "With spin–orbit coupling a gap in r²SCAN+rVV10 is usually too narrow, so it needn't be nearer the real one than the gap without."], "structure": {"cell": {"a": 4.51, "c": 6.38}, "sites": [["Sr", "1a", 0, 0, 0], ["Sr", "1d", 0.5, 0.5, 0.5], ["Te", "1b", 0, 0, 0.5], ["S", "1c", 0.5, 0.5, 0]], "relaxed_in": "r²SCAN+rVV10", "starting_structure": "a calculated one from the Open Quantum Materials Database"}, "values": {"electron_mass_mₑ": 0.37, "electron_masses_by_direction_mₑ": {"in the ab plane": 0.28, "along c": 1.1}, "electron_density_of_states_mass_mₑ": 0.49, "effective_density_of_conduction_states_at_300_K_per_cm3": 8.6e+18, "conduction_bottom_at": "Γ", "distance_to_the_next_conduction_band_eV": 0.0, "hole_mass_mₑ": 0.67, "hole_masses_by_direction_mₑ": {"in the ab plane": 0.55, "along c": 1.1}, "hole_density_of_states_mass_mₑ": 1.1, "effective_density_of_valence_states_at_300_K_per_cm3": 3e+19, "valence_top_at": "Γ", "distance_to_the_next_valence_band_eV": 0.0}, "ground_state": {"method": "r²SCAN+rVV10", "program": "dft", "energy_above_hull_meV_per_atom": 106, "magnetic_order": "none"}, "notes_on_the_results": {"notes": ["Two bands meet at the valence top, to within 5 meV."]}, "run_times": {"this_property": ["r²SCAN+rVV10 single point with band energies, 4 runs (4 atoms, 64 k-points): from 7 s (bands at 50 k-points) to 10 s (bands at 120 k-points) on 4 vCPUs (Intel Xeon), summing to 31 s.", "r²SCAN+rVV10 single point with band energies, 2 runs (4 atoms, 64 k-points, bands at 320 k-points): 4 s each on 16 vCPUs (AMD EPYC).", "BoltzTraP2, band interpolation and Boltzmann transport (4 atoms, 5 bands, 470 irreducible k-points): 19 s on 4 vCPUs (AMD EPYC).", "Together these used 5.5 vCPU-minutes."]}}